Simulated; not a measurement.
{"layers_of": "CN", "formula": "CN", "series": "Only the coverage changes.", "face": "NbSi₂(10-12)", "about": "Part of a network of reactions for the thermal atomic layer deposition of NbSi2 on itself. The slab was cut from the crystal at rev-vdW-DF2's lattice (a = 4.810, c = 6.607 Å), and is 7.6 Å thick, with its lowest 52% of atoms held and Si outermost. In rev-vdW-DF2 it had the lowest surface energy, by only 1 to 3%, of 24 endings of 6 low-index faces that aren't polar, each in its smallest cell, at chemical potentials midway between those of the film's equilibria with its two neighbouring solids. In rev-vdW-DF2's tests of this slab with Cl, CO and an adatom, a finer k-mesh than the energies' moved an energy of adsorption by up to 0.006 eV (0.5%), a wider cell (where the site was the same) by 0.01 eV (1.0%), and more held layers by 0.03 eV (2.5%), where the percentages are of those energies' mean size.", "method": "Plane-wave PAW DFT in our DFT code. rev-vdW-DF2 made the structures and vibrations, from starts that learned potentials proposed, and r²SCAN+rVV10, optB88-vdW and RPBE are single points on those structures. optB88-vdW is close kin to rev-vdW-DF2, so their agreement shows little. RPBE has no dispersion, so it binds large fragments too weakly, to the slab and to each other. A star marks what is adsorbed. Energies are electronic, with no zero-point energy unless they say so. PET-MAD ran with D3 dispersion. The slab is Nb27Si60, with its lowest 45 atoms held, in a cell of 1.53 nm² by 25 Å, with a dipole correction. Its k-mesh is 2×2 shifted for structures and 3×3 shifted for energies, which are extrapolated from a Gaussian smearing of 0.2 eV. Each energy had a search for lower electronic states. rev-vdW-DF2's also tested for a magnet, and the other methods have spin only where it found one. Each layer is the lowest that was found with every copy whole and touching the slab, and with no atom of the slab over about 1.8 Å from its site. It has to repeat with the cell, so an order that doesn't fit is missed. Copies may not come within bonding distance, of about 1.25 single bonds, except by metal, Si or B atoms, or as bare P. Nothing here tests a layer against breaking up, or against a compound of the film.", "known_errors": ["Against 9 binding energies of H, O and small molecules on Ru, Rh and Ir, derived from measurements, the mean absolute error was 0.33 eV (29% of the mean size) in rev-vdW-DF2, 0.49 (43%) in r²SCAN+rVV10, 0.33 (29%) in optB88-vdW and 0.29 (25%) in RPBE. In rev-vdW-DF2, all of them were too strong. RPBE's error is mostly that of NH₃ and two alkanes, which it binds too weakly or not at all. In rev-vdW-DF2, 7 differences between them of over 0.2 eV (0.61 on average) were 25% off, and 100% had the right sign. So rev-vdW-DF2 missed our pass mark (0.2 eV and 25%, with differences under 50% off and 85% right in sign). Trends between faces are barely tested. No measured case had a halogen, a precursor or a large ligand, or was on Mo or a compound.", "Against the 7 densest layers seen in vacuum on Ru and Rh, the mean absolute error was 0.10 of a layer (17% of the mean size) in rev-vdW-DF2, 0.14 (23%) in r²SCAN+rVV10, 0.10 (17%) in optB88-vdW and 0.08 (14%) in RPBE. Ours end where one more molecule binds by under 30 kT, partly at assumed temperatures, and Cl's and Br's were 56% and 31% too dense in rev-vdW-DF2, though slow sticking may limit the measured ones. Against 2 measured falls of binding with coverage on Ru, the mean absolute error was 0.18 eV (41% of the mean size) in rev-vdW-DF2, 0.15 (34%) in r²SCAN+rVV10, 0.18 (40%) in optB88-vdW and 0.07 (16%) in RPBE. So rev-vdW-DF2 met our pass mark (20% in the layers, and 0.2 eV and 50% in the falls). No measured case was of a large ligand, or on Mo or a compound.", "For 42 random fragments and faces, a search twice as long from another seed differed by 0.010 eV a copy on average over 216 counts (4% of their mean change with coverage), and 0.24 at worst, where no atom of the slab had moved by over 0.8 Å. Where one had, it was 0.037 eV a copy on average over 69 counts (11% of their mean change with coverage), and 0.23 at worst.", "In 54 random cases with no spin in the narrower cells, VASP's r²SCAN+rVV10 gave the changes in a copy's mean energy with coverage within 0.011 eV of this program's on average (2.4% of their mean size), and 0.05 eV at worst."], "search": "At each count the learned potential PET-MAD began 80 to 128 relaxations, of ordered and random arrangements and of changes to the lowest. Another learned potential also ranked the lowest, with short anneals. DFT relaxed up to 5 of each count, and a lower one may exist.", "reaction": "CH4(g) + NH3(g) → CN* + 3.5 H2(g)", "how_to_read": "A further copy's energy is the mean for those added since the row before. Structures have z from the clean slab's highest atom. Only the last listed copy vibrates, with everything else still, and it needn't be a typical one.", "clean_face_in_rev-vdW-DF2": {"sides_Å": [[14.34, 0.0], [-4.66, 10.7]], "repeats_of_its_smallest_cell": 3, "work_function_eV": 4.98, "highest_atoms_Å": "Si 5.95 6.00 -2.35; Si 2.73 2.43 -2.35; Si 9.18 9.56 -2.35; Si 8.94 4.89 -1.90; Si 5.71 1.33 -1.90; Si -2.18 8.46 -1.90; Si 10.46 1.90 -1.39; Si 2.58 9.04 -1.39; Si -0.65 5.47 -1.39; Nb 6.76 8.52 -1.57; Nb 3.54 4.95 -1.57; Nb 0.31 1.38 -1.57; Nb 6.58 3.77 -1.20; Nb 3.36 0.20 -1.20; Nb 9.81 7.34 -1.20; Nb 7.97 0.89 -0.74; Nb 0.08 8.02 -0.74; Nb 11.19 4.45 -0.74; Si 12.27 0.23 -0.66; Si 4.38 7.36 -0.66; Si 1.15 3.80 -0.66; Si 7.43 6.20 -0.40; Si 4.20 2.64 -0.40; Si -3.68 9.77 -0.40; Si 4.93 9.74 -0.03; Si 1.70 6.17 -0.03; Si 12.81 2.60 -0.03; Si 8.92 3.30 0.00; Si 1.03 10.43 0.00; Si -2.19 6.86 0.00"}, "layers": [{"copies": 1, "per_nm²": 0.7, "each_further_copy_eV": {"rev-vdW-DF2": 1.82, "r²SCAN+rVV10": 2.22, "optB88-vdW": 1.79, "RPBE": 2.49, "range": "0.70 eV, 34% of their mean size (0.43 eV without RPBE)", "signs": "agree"}, "in_rev-vdW-DF2": {"copies_by_their_bonds": {"C to 2 Nb; N to 1 Nb and 1 Si": 1}, "bonds_to_the_slab_Å": {"C–Nb": "2.11 to 2.37", "N–Nb": "2.29", "N–Si": "1.86"}, "mean_bader_charge_e": -1.42, "work_function_eV": 4.97, "largest_move_of_a_slab_atom_Å": 0.19, "the_last_copy's_wavenumbers_cm-1": "282 331 407 440 479 1461", "structure_Å": "C 6.42 2.23 0.50; N 6.44 1.06 0.97"}}, {"copies": 4, "per_nm²": 2.6, "each_further_copy_eV": {"rev-vdW-DF2": 1.88, "r²SCAN+rVV10": 2.2, "optB88-vdW": 1.8, "RPBE": 2.57, "range": "0.77 eV, 36% of their mean size (0.40 eV without RPBE)", "signs": "agree"}, "mean_of_all_copies_eV": {"rev-vdW-DF2": 1.86, "r²SCAN+rVV10": 2.21, "optB88-vdW": 1.8, "RPBE": 2.55}, "in_rev-vdW-DF2": {"copies_by_their_bonds": {"C to 2 Nb; N to 1 Nb and 1 Si": 2, "C to 1 Nb and 2 Si; N to 1 Nb and 1 Si": 2}, "bonds_to_the_slab_Å": {"C–Nb": "2.07 to 2.41", "C–Si": "1.86 to 1.91", "N–Nb": "2.23 to 2.35", "N–Si": "1.74 to 1.84"}, "to_the_nearest_other_copy_Å": "2.70 to 4.87", "mean_bader_charge_e": -1.95, "work_function_eV": 5.03, "largest_move_of_a_slab_atom_Å": 0.49, "the_last_copy_is_bonded": "C to 2 Nb; N to 1 Nb and 1 Si", "the_last_copy's_wavenumbers_cm-1": "285 331 419 444 497 1444", "structure_Å": "C -1.11 9.18 0.58; N -2.11 9.90 0.83; C 2.26 4.61 0.32; N 3.47 4.03 0.46; C 13.29 0.96 0.29; N 14.52 0.47 0.51; C 9.62 5.81 0.49; N 9.67 4.64 0.97"}}, {"copies": 6, "per_nm²": 3.9, "each_further_copy_eV": {"rev-vdW-DF2": 1.98, "r²SCAN+rVV10": 2.29, "optB88-vdW": 1.93, "RPBE": 2.66, "range": "0.73 eV, 33% of their mean size (0.36 eV without RPBE)", "signs": "agree"}, "mean_of_all_copies_eV": {"rev-vdW-DF2": 1.9, "r²SCAN+rVV10": 2.24, "optB88-vdW": 1.84, "RPBE": 2.59}, "in_rev-vdW-DF2": {"copies_by_their_bonds": {"C to 1 Nb and 2 Si; N to 1 Nb and 1 Si": 3, "C to 2 Nb and 1 Si; N to 1 Nb and 1 Si": 2, "C to 2 Nb; N to 1 Nb and 1 Si": 1}, "bonds_to_the_slab_Å": {"C–Nb": "2.08 to 2.45", "C–Si": "1.85 to 2.29", "N–Nb": "2.24 to 2.40", "N–Si": "1.75 to 1.84"}, "to_the_nearest_other_copy_Å": "2.69 to 3.31", "mean_bader_charge_e": -1.99, "work_function_eV": 5.11, "largest_move_of_a_slab_atom_Å": 0.42, "the_last_copy_is_bonded": "C to 1 Nb and 2 Si; N to 1 Nb and 1 Si", "the_last_copy's_wavenumbers_cm-1": "327 380 479 559 649 1175", "structure_Å": "C -1.17 9.17 0.59; N -2.15 9.90 0.85; C 2.27 4.55 0.33; N 3.50 4.03 0.52; C 13.29 1.01 0.29; N 14.51 0.48 0.49; C 9.52 5.88 0.47; N 9.66 4.71 0.98; C 6.24 2.31 0.45; N 6.40 1.15 0.99; C 5.48 8.13 0.31; N 6.71 7.61 0.51"}}, {"copies": 8, "per_nm²": 5.2, "each_further_copy_eV": {"rev-vdW-DF2": 2.46, "r²SCAN+rVV10": 2.69, "optB88-vdW": 2.37, "RPBE": 3.02, "range": "0.65 eV, 25% of their mean size (0.32 eV without RPBE)", "signs": "agree"}, "mean_of_all_copies_eV": {"rev-vdW-DF2": 2.04, "r²SCAN+rVV10": 2.35, "optB88-vdW": 1.98, "RPBE": 2.7}, "in_rev-vdW-DF2": {"copies_by_their_bonds": {"C to 1 Nb and 2 Si; N to 1 Nb and 1 Si": 3, "C to 2 Nb and 1 Si; N to 1 Nb and 1 Si": 3, "C to 1 Nb and 1 Si; N to 1 Nb and 1 Si": 2}, "bonds_to_the_slab_Å": {"C–Nb": "2.09 to 2.50", "C–Si": "1.84 to 2.32", "N–Nb": "2.26 to 2.49", "N–Si": "1.76 to 1.91"}, "to_the_nearest_other_copy_Å": "2.86 to 3.30", "mean_bader_charge_e": -1.87, "work_function_eV": 5.17, "largest_move_of_a_slab_atom_Å": 0.47, "the_last_copy_is_bonded": "C to 1 Nb and 1 Si; N to 1 Nb and 1 Si", "the_last_copy's_wavenumbers_cm-1": "217 239 381 395 443 1704", "structure_Å": "C 2.22 4.62 0.33; N 3.46 4.09 0.53; C 9.50 5.97 0.46; N 9.63 4.85 1.05; C 6.27 2.36 0.49; N 6.34 1.22 1.04; C 13.34 1.02 0.31; N 14.57 0.49 0.50; C 5.44 8.20 0.31; N 6.68 7.67 0.51; C -1.63 9.43 0.47; N -1.53 8.26 0.98; C 1.47 7.89 1.38; N 1.21 9.08 1.22; C 9.13 1.89 1.19; N 9.28 0.68 1.40"}}, {"copies": 10, "per_nm²": 6.5, "each_further_copy_eV": {"rev-vdW-DF2": 2.76, "r²SCAN+rVV10": 3.01, "optB88-vdW": 2.68, "RPBE": 3.53, "range": "0.85 eV, 28% of their mean size (0.33 eV without RPBE)", "signs": "agree"}, "mean_of_all_copies_eV": {"rev-vdW-DF2": 2.18, "r²SCAN+rVV10": 2.48, "optB88-vdW": 2.12, "RPBE": 2.86}, "in_rev-vdW-DF2": {"copies_by_their_bonds": {"C to 1 Nb and 2 Si; N to 1 Nb and 1 Si": 3, "C to 2 Nb and 1 Si; N to 1 Nb and 1 Si": 3, "C to 1 Nb and 1 Si; N to 1 Nb and 1 Si": 3, "C to 2 Nb; N to 1 Nb and 1 Si": 1}, "bonds_to_the_slab_Å": {"C–Nb": "2.04 to 2.52", "C–Si": "1.84 to 2.31", "N–Nb": "2.26 to 2.47", "N–Si": "1.69 to 1.83"}, "to_the_nearest_other_copy_Å": "2.56 to 3.26", "mean_bader_charge_e": -1.77, "work_function_eV": 5.14, "largest_move_of_a_slab_atom_Å": 0.62, "the_last_copy_is_bonded": "C to 2 Nb and 1 Si; N to 1 Nb and 1 Si", "the_last_copy's_wavenumbers_cm-1": "268 337 400 448 542 1713", "structure_Å": "C 2.25 4.63 0.33; N 3.50 4.12 0.54; C 9.58 5.87 0.50; N 9.59 4.74 1.08; C 6.24 2.35 0.46; N 6.31 1.21 1.03; C 13.38 1.23 0.37; N 14.60 0.64 0.53; C 5.30 8.17 0.32; N 6.38 7.39 0.47; C -1.60 9.53 0.50; N -1.56 8.39 1.06; C -1.75 4.37 1.42; N -2.01 5.56 1.25; C 1.44 7.88 1.41; N 1.19 9.07 1.22; C 9.25 0.75 1.45; N 9.04 1.95 1.26; C 8.72 8.70 0.06; N 7.85 9.49 0.39"}}, {"copies": 12, "per_nm²": 7.8, "each_further_copy_eV": {"rev-vdW-DF2": 3.23, "r²SCAN+rVV10": 3.61, "optB88-vdW": 3.1, "RPBE": 3.53, "range": "0.51 eV, 15% of their mean size (0.51 eV without RPBE)", "signs": "agree"}, "mean_of_all_copies_eV": {"rev-vdW-DF2": 2.36, "r²SCAN+rVV10": 2.67, "optB88-vdW": 2.28, "RPBE": 2.97}, "in_rev-vdW-DF2": {"copies_by_their_bonds": {"C to 2 Nb; N to 1 Nb and 1 Si": 4, "C to 1 Nb and 2 Si; N to 1 Nb and 1 Si": 3, "C to 1 Nb and 1 Si; N to 1 Nb and 1 Si": 2, "C to 1 Nb and 1 Si; N to 1 Si": 1, "C to 1 Nb and 1 Si": 1, "C to 1 Si": 1}, "bonds_to_the_slab_Å": {"C–Nb": "2.08 to 2.52", "C–Si": "1.85 to 2.19", "N–Nb": "2.18 to 2.46", "N–Si": "1.75 to 1.96"}, "to_the_nearest_other_copy_Å": "2.66 to 2.98", "mean_bader_charge_e": -1.48, "work_function_eV": 6.07, "largest_move_of_a_slab_atom_Å": 0.63, "the_last_copy_is_bonded": "C to 1 Si", "the_last_copy's_wavenumbers_cm-1": "62 72 272 325 407 2167", "structure_Å": "C -1.51 9.37 0.52; N -1.51 8.24 1.06; C 2.09 4.66 0.31; N 3.35 4.17 0.45; C 1.44 7.85 1.38; N 1.20 9.04 1.22; C 1.66 1.54 0.16; N 2.72 1.61 0.80; C 9.41 0.67 1.34; N 9.13 1.86 1.22; C 9.59 8.54 0.76; N 9.85 9.55 1.38; C 6.18 4.88 0.96; N 5.99 5.22 2.07; C 5.48 8.21 0.32; N 6.73 7.71 0.50; C 6.36 2.24 0.52; N 6.36 1.12 1.10; C 9.67 5.75 0.53; N 9.65 4.66 1.13; C -1.15 4.20 0.60; N -1.85 5.24 1.02; C 12.35 1.75 2.09; N 12.12 1.31 3.14"}}, {"copies": 16, "per_nm²": 10.4, "mean_of_all_copies_eV": {"rev-vdW-DF2": 2.4, "r²SCAN+rVV10": 2.71, "optB88-vdW": 2.27, "RPBE": 2.98}, "in_rev-vdW-DF2": {"copies_by_their_bonds": {"C to 1 Si": 6, "C to 1 Nb and 2 Si; N to 1 Nb and 1 Si": 2, "C to 2 Nb; N to 1 Nb and 1 Si": 2, "C to 2 Nb and 1 Si; N to 2 Nb and 1 Si": 1, "C to 1 Nb and 1 Si; N to 1 Nb and 1 Si": 1, "C to 2 Nb and 2 Si; N to 1 Nb and 1 Si": 1, "C to 2 Nb and 2 Si; N to 2 Si": 1, "C to 3 Nb and 2 Si; N to 1 Nb and 1 Si": 1, "C to 2 Nb and 2 Si; N to 2 Nb and 1 Si": 1}, "bonds_to_the_slab_Å": {"C–Nb": "2.05 to 2.77", "C–Si": "1.82 to 2.03", "N–Nb": "2.10 to 2.47", "N–Si": "1.70 to 1.82"}, "to_the_nearest_other_copy_Å": "2.58 to 3.21", "copies_under_a_slab_atom": 2, "mean_bader_charge_e": -1.66, "work_function_eV": 7.34, "largest_move_of_a_slab_atom_Å": 1.6, "the_last_copy_is_bonded": "C to 2 Nb and 2 Si; N to 2 Nb and 1 Si", "the_last_copy's_wavenumbers_cm-1": "340 415 432 538 640 1292", "structure_Å": "C 9.77 5.81 0.59; N 10.87 6.59 0.46; C 5.60 9.54 1.90; N 5.60 9.07 2.96; C 8.39 1.91 1.30; N 7.71 0.94 1.60; C 5.66 0.95 -0.18; N 5.52 2.37 0.17; C -3.85 9.76 1.75; N -3.86 9.67 2.91; C 2.23 4.91 0.28; N 3.46 4.37 0.58; C 11.97 1.93 1.86; N 11.38 1.70 2.84; C 2.40 9.07 0.13; N 3.17 7.86 0.59; C -0.98 4.12 0.55; N -1.62 4.99 1.29; C 1.33 6.64 2.55; N 0.85 6.56 3.61; C 1.65 1.55 0.12; N 2.73 1.61 0.77; C 0.81 10.24 2.67; N 0.17 10.17 3.65; C -1.28 9.36 0.54; N -1.28 8.30 1.20; C 5.85 6.07 -0.57; N 6.76 5.47 0.27; C 7.75 6.34 2.87; N 7.64 6.23 4.02; C 8.56 9.04 -0.06; N 7.94 7.88 0.24"}}, {"copies": 17, "per_nm²": 11.1, "mean_of_all_copies_eV": {"rev-vdW-DF2": 2.46, "r²SCAN+rVV10": 2.78, "optB88-vdW": 2.32, "RPBE": 3.06}, "in_rev-vdW-DF2": {"copies_by_their_bonds": {"C to 1 Si": 6, "C to 2 Nb; N to 1 Nb and 1 Si": 3, "C to 2 Nb and 1 Si; N to 2 Nb and 1 Si": 2, "C to 1 Nb and 2 Si; N to 1 Nb and 1 Si": 2, "C to 1 Nb and 2 Si; N to 2 Si": 1, "C to 2 Nb and 2 Si; N to 1 Nb and 1 Si": 1, "C to 1 Nb and 1 Si; N to 1 Nb and 1 Si": 1, "C to 1 Si; N to 1 Si": 1}, "bonds_to_the_slab_Å": {"C–Nb": "2.03 to 2.51", "C–Si": "1.83 to 1.94", "N–Nb": "2.14 to 2.48", "N–Si": "1.67 to 1.83"}, "to_the_nearest_other_copy_Å": "2.54 to 3.31", "mean_bader_charge_e": -1.55, "work_function_eV": 7.28, "largest_move_of_a_slab_atom_Å": 1.33, "the_last_copy_is_bonded": "C to 1 Si; N to 1 Si", "the_last_copy's_wavenumbers_cm-1": "193 262 333 394 513 1996", "structure_Å": "C 1.62 1.30 0.15; N 2.68 1.38 0.83; C 9.80 5.61 0.40; N 10.82 6.49 0.44; C 2.03 9.02 0.11; N 2.86 7.94 0.66; C 1.10 6.42 2.47; N 0.54 6.26 3.48; C -1.09 3.76 0.61; N -1.73 4.82 1.13; C 5.55 1.02 -0.22; N 5.41 2.39 0.27; C 8.40 8.66 0.04; N 7.80 7.48 0.02; C 2.00 4.78 0.19; N 3.13 4.13 0.47; C 7.83 1.73 1.63; N 7.37 0.62 1.69; C 13.88 1.53 2.55; N 14.66 1.43 3.41; C 5.56 5.33 -0.09; N 4.81 6.24 0.28; C 5.81 9.89 2.01; N 6.10 9.89 3.14; C 7.42 5.74 2.27; N 7.12 5.66 3.40; C -1.39 9.22 0.43; N -1.33 8.13 1.07; C 0.29 10.22 2.56; N -0.29 10.20 3.57; C -3.87 9.38 1.79; N -3.68 8.98 2.87; C 10.18 2.83 1.63; N 11.22 2.41 2.01"}}, {"copies": 19, "per_nm²": 12.4, "mean_of_all_copies_eV": {"rev-vdW-DF2": 2.44, "r²SCAN+rVV10": 2.74, "optB88-vdW": 2.3, "RPBE": 3.05}, "in_rev-vdW-DF2": {"copies_by_their_bonds": {"C to 1 Si": 6, "C to 1 Nb and 2 Si; N to 1 Nb and 1 Si": 3, "C to 2 Nb; N to 1 Nb and 1 Si": 2, "C to 2 Nb and 2 Si; N to 1 Nb and 1 Si": 2, "C to 2 Nb and 1 Si; N to 2 Nb and 1 Si": 1, "C to 1 Si; N to 1 Si": 1, "N to 1 Si": 1, "C to 1 Nb and 3 Si; N to 1 Nb and 2 Si": 1, "C to 1 Nb and 1 Si; N to 1 Nb and 1 Si": 1, "C to 2 Nb and 2 Si; N to 2 Nb and 1 Si": 1}, "bonds_to_the_slab_Å": {"C–Nb": "2.03 to 2.53", "C–Si": "1.82 to 2.19", "N–Nb": "2.07 to 2.62", "N–Si": "1.70 to 1.84"}, "to_the_nearest_other_copy_Å": "2.60 to 2.98", "copies_under_a_slab_atom": 4, "mean_bader_charge_e": -1.69, "work_function_eV": 7.22, "largest_move_of_a_slab_atom_Å": 1.62, "the_last_copy_is_bonded": "C to 1 Si", "the_last_copy's_wavenumbers_cm-1": "67 95 295 350 425 2167", "structure_Å": "C 1.72 1.54 0.11; N 2.79 1.64 0.76; C -2.23 6.48 3.24; N -2.50 6.13 4.32; C 9.82 5.70 0.51; N 11.04 6.41 0.53; C -0.24 2.79 2.12; N 0.35 2.75 3.12; C 0.07 10.64 2.70; N -0.60 10.68 3.65; C 6.01 10.15 1.12; N 7.01 10.78 1.02; C 7.82 6.50 3.91; N 7.94 6.42 2.73; C -0.73 4.78 -0.02; N -0.49 5.93 0.87; C 1.51 8.97 0.48; N 1.45 7.77 0.97; C 5.56 1.06 -0.20; N 5.50 2.47 0.18; C 10.49 2.63 0.07; N 11.60 3.00 0.77; C 6.00 6.17 -0.62; N 6.82 5.53 0.28; C 3.81 9.03 2.40; N 3.35 8.88 3.46; C 1.46 5.94 3.20; N 1.62 5.84 4.34; C 7.38 0.82 1.66; N 8.18 1.71 1.47; C 2.13 4.83 0.42; N 3.44 4.46 0.69; C 8.64 8.99 -0.13; N 7.99 7.88 0.25; C -1.40 9.42 0.41; N -1.33 8.38 1.12; C -3.88 9.70 1.74; N -3.96 9.43 2.88"}}, {"copies": 20, "per_nm²": 13.0, "mean_of_all_copies_eV": {"rev-vdW-DF2": 2.59, "r²SCAN+rVV10": 2.91, "optB88-vdW": 2.44, "RPBE": 3.18}, "in_rev-vdW-DF2": {"copies_by_their_bonds": {"C to 1 Si": 8, "C to 1 Nb and 2 Si; N to 1 Nb and 1 Si": 2, "C to 2 Nb and 1 Si; N to 1 Nb and 1 Si": 2, "C to 2 Nb and 2 Si; N to 1 Nb and 1 Si": 1, "C to 2 Nb and 1 Si; N to 2 Nb and 1 Si": 1, "C to 1 Nb and 1 Si": 1, "C to 1 Nb and 1 Si; N to 1 Nb and 1 Si": 1, "C to 2 Nb; N to 1 Nb and 1 Si": 1, "C to 1 Nb and 3 Si; N to 1 Nb and 2 Si": 1, "C to 1 Nb and 1 Si; N to 1 Si": 1, "C to 1 Nb and 2 Si; N to 1 Nb and 2 Si": 1}, "bonds_to_the_slab_Å": {"C–Nb": "2.03 to 2.67", "C–Si": "1.81 to 2.40", "N–Nb": "2.18 to 2.64", "N–Si": "1.68 to 1.83"}, "to_the_nearest_other_copy_Å": "2.56 to 3.07", "copies_under_a_slab_atom": 4, "mean_bader_charge_e": -1.52, "work_function_eV": 7.81, "largest_move_of_a_slab_atom_Å": 1.56, "the_last_copy_is_bonded": "C to 1 Nb and 2 Si; N to 1 Nb and 2 Si", "the_last_copy's_wavenumbers_cm-1": "359 426 455 530 656 1191", "structure_Å": "C 7.83 3.49 2.65; N 7.53 4.12 3.59; C 2.04 4.69 0.49; N 3.24 4.26 0.84; C 5.66 1.05 -0.17; N 5.55 2.42 0.31; C 4.13 8.28 1.47; N 3.97 8.36 2.63; C 9.86 5.75 0.33; N 11.05 6.32 0.54; C 1.58 8.88 0.50; N 1.39 7.67 0.93; C 10.94 -0.28 1.91; N 11.64 0.05 2.79; C 8.06 0.71 1.51; N 8.04 0.57 2.68; C 10.16 3.16 0.75; N 11.25 3.27 1.37; C 1.80 1.48 0.02; N 2.85 1.55 0.71; C 1.40 6.00 3.24; N 1.55 6.04 4.39; C -3.52 9.78 1.92; N -3.30 9.71 3.07; C -2.22 6.47 3.20; N -2.46 6.12 4.28; C -0.79 4.56 0.12; N -0.51 5.84 0.83; C -0.93 9.50 0.61; N -1.22 8.30 1.03; C 5.14 0.43 2.77; N 4.82 0.91 3.78; C -0.43 3.09 2.73; N 0.40 3.02 3.55; C 5.47 5.31 -0.24; N 4.68 6.23 0.06; C 7.36 7.64 0.23; N 7.44 6.89 1.18; C 13.23 1.50 0.21; N 13.62 0.16 0.16"}}], "denser_layers": "The search stopped once further copies bound over 3.5 eV more weakly than a lone one on PET-MAD. ", "unevenness": "In rev-vdW-DF2 these counts lie above patches of a thinner and a denser layer: 12 (1.09 eV a cell), 17 (0.96 eV a cell). Either the copies gather into islands, or the denser layer rebuilds the face, or the cell or the search missed a lower arrangement.", "lower_structures": ["In rev-vdW-DF2, with 20 in the cell, a start in which one of the slab's atoms left its site ended 0.53 eV a cell lower, so that layer is at best metastable."], "whether_the_methods_agree_on_further_copies": {"margin_eV": 0.05, "on_each_member's_sign": {"agree": 6, "disagree": 0}, "on_each_pair's_order": {"agree": 13, "disagree": 0, "too_close_to_tell": 2}}, "doubts": ["Some of these results are doubtful; see the notes after them."], "notes_on_the_results": {"doubts": ["With 16, 17, 19, 20 in the cell, atoms of the slab move by up to 1.6 Å, which the listed structures don't show. So those energies include a lifting of atoms or a rebuilding of the face, which wasn't searched for itself. They can lie several eV a cell above the lowest, so no further copy's energy is listed between such a row and the next."]}, "run_times": ["a search for a fragment's layers with the learned potential PET-MAD (127 atoms): 5,943 s on 16 vCPUs (AMD EPYC).", "anneals by molecular dynamics, and relaxations with a learned potential, and not DFT, 10 runs (89 to 127 atoms): 98 to 150 s each on one shared H100.", "relaxations with a learned potential, and not DFT, 10 runs (89 to 127 atoms): 1 to 4 s each on one shared H100.", "rev-vdW-DF2 relaxation of a slab in our DFT code, 40 runs (87 to 127 atoms): 33 to 437 s each on 16 vCPUs (AMD EPYC, Intel Xeon).", "rev-vdW-DF2 single point on a slab in our DFT code, with a search for lower electronic states, 12 runs (87 to 127 atoms): 16 to 600 s each on 16 vCPUs (AMD EPYC, Intel Xeon).", "r²SCAN+rVV10 single point on a slab in our DFT code, with a search for lower electronic states, 11 runs (87 to 127 atoms): 89 to 273 s each on 16 vCPUs (AMD EPYC).", "optB88-vdW single point on a slab in our DFT code, with a search for lower electronic states, 11 runs (87 to 127 atoms): 48 to 117 s each on 16 vCPUs (AMD EPYC).", "RPBE single point on a slab in our DFT code, with a search for lower electronic states, 11 runs (87 to 127 atoms): 24 to 84 s each on 16 vCPUs (AMD EPYC).", "rev-vdW-DF2 force constants of an adsorbate by finite differences in our DFT code, 10 runs (89 to 127 atoms): 236 to 404 s each on 16 vCPUs (AMD EPYC, Intel Xeon)."]}